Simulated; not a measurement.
{"formula": "Ca2CuNSe", "space_group": "P4/mmm", "property": "band gap under pressure", "method": {"name": "r²SCAN, from cells of slightly less and more volume with the shape and atoms relaxed, at 0 K", "program": "dft", "known_error": "In our tests of r²SCAN on nine mostly stiff crystals without moments, the gap's dE/d ln V was on average 1.0 eV from the measured one and its dE/dP 7 meV per GPa, though a soft crystal's error per GPa can be many times that."}, "notes": ["The remaining notes are on the crystal's structure and ground state.", "r²SCAN puts Cu's and Ag's filled d levels too high, so such a compound's gap is typically 0.6 to 1.1 eV too narrow, and can close."], "caution": "Some of these results are doubtful; see the notes after them.", "structure": {"cell": {"a": 4.934, "c": 3.751}, "sites": [["Ca", "2e", 0, 0.5, 0.5], ["Cu", "1a", 0, 0, 0], ["N", "1b", 0, 0, 0.5], ["Se", "1c", 0.5, 0.5, 0]], "relaxed_in": "r²SCAN", "starting_structure": "a calculated one from the Alexandria database"}, "values": {"gap_slope_with_pressure_meV_per_GPa": -9.4, "gap_slope_with_log_volume_eV": 0.74, "least_direct_gap_slope_with_log_volume_eV": 1.61, "hydrostatic_bulk_modulus_GPa": 79.3}, "ground_state": {"method": "r²SCAN", "program": "dft", "energy_above_hull_meV_per_atom": 83, "band_gap_eV": 0.48, "magnetic_order": "none"}, "notes_on_the_results": {"notes": ["With 2% less and more volume (steps of 0.02 in ln V), and the shape and atoms relaxed, the pressure changes by +1.65 and −1.52 GPa, which is a bulk modulus of 79.3 GPa. Each 1% of volume changes a by 0.39% and c by 0.23%.", "The r²SCAN gap changes by −17 meV when squeezed and by +12 meV when stretched, so dE/d ln V is 0.74 eV and dE/dP is −9.4 meV per GPa.", "The least direct gap changes by −33 meV when squeezed and by +31 meV when stretched, so its dE/d ln V is 1.61 eV and its dE/dP is −20.3 meV per GPa.", "A slope of under 1 eV in the volume is within the method's error, so even its sign is unsure."]}, "run_times": {"this_property": ["r²SCAN relaxation in a fixed cell, 5 runs (5 atoms, 432 k-points, 1 step): 9 to 11 s each on 4 vCPUs (AMD EPYC), summing to 51 s.", "r²SCAN single point with band energies, 3 runs (5 atoms, 250 k-points): from 7 s (bands at 43 k-points) to 9 s (bands at 48 k-points) on 4 vCPUs (AMD EPYC), summing to 24 s.", "Together these used 5.0 vCPU-minutes."]}}